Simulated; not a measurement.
{"formula": "C24H24F6PS16", "space_group": "P-1", "property": "plasma frequency and Fermi velocity", "method": {"name": "r²SCAN+rVV10", "program": "The DFT code and BoltzTraP2 26.3.1", "known_error": "In our tests on 28 metals, its plasma frequencies missed the measured ones by 13% in the median and were mostly too high, most of all in the magnets Fe and FeSn, at 1.7 and 2.6 times the measured."}, "notes": ["BoltzTraP2 interpolated the bands from 2804 irreducible k-points. The sums over the Fermi surface are at 300 K, without spin–orbit coupling. The plasma frequency is Drude's, unscreened. All electrons are taken to have one mean free path λ, which isn't calculated. Correlations that make electrons heavier are left out."], "caution": "Some of these results are doubtful; see the notes after them.", "values": {"plasma_frequency_eV": 0.83, "rms_fermi_velocity_1e5_m_per_s": 2.35, "resistivity_times_mean_free_path_1e-16_ohm_m2": 174, "lowest_plasma_frequency_eV": 0.01, "highest_plasma_frequency_eV": 1.18, "resistivity_times_mean_free_path_along_best_axis_1e-16_ohm_m2": 92.9, "resistivity_times_mean_free_path_along_worst_axis_1e-16_ohm_m2": null}, "structure": {"cell": {"a": 6.607, "b": 8.974, "c": 15.249, "alpha": 89.97, "beta": 89.24, "gamma": 69.32}, "sites": [["C", "2i", 0.0409, 0.5117, 0.3067], ["C", "2i", 0.0463, 0.4314, 0.1019], ["C", "2i", 0.076, 0.4039, 0.8613], ["C", "2i", 0.12, 0.5494, 0.6868], ["C", "2i", 0.1344, 0.3294, 0.4425], ["C", "2i", 0.2341, 0.2393, 0.5125], ["C", "2i", 0.3104, 0.3741, 0.8343], ["C", "2i", 0.2954, 0.0924, 0.2301], ["C", "2i", 0.3249, 0.0531, 0.6472], ["C", "2i", 0.4505, 0.3778, 0.912], ["C", "2i", 0.4836, 0.9253, 0.8074], ["C", "2i", 0.4905, 0.1091, 0.639], ["H", "2i", -0.0414, 0.4021, 0.0485], ["H", "2i", 0.0661, 0.3418, 0.1522], ["H", "2i", 0.0805, 0.3112, 0.9089], ["H", "2i", 0.2057, 0.4236, 0.0776], ["H", "2i", 0.1848, 0.0963, 0.1769], ["H", "2i", 0.2304, 0.2004, 0.2695], ["H", "2i", 0.3769, 0.2589, 0.8016], ["H", "2i", 0.4474, 0.2868, 0.9592], ["H", "2i", 0.4161, 0.0306, 0.8489], ["H", "2i", 0.3817, 0.6499, 0.1087], ["H", "2i", 0.3928, 0.4943, 0.9439], ["H", "2i", 0.4954, 0.822, 0.8478], ["P", "1a", 0, 0, 0], ["S", "2i", 0.0699, 0.6443, 0.2286], ["S", "2i", 0.1077, 0.6766, 0.5983], ["S", "2i", 0.123, 0.1167, 0.5682], ["S", "2i", 0.245, 0.4502, 0.3849], ["S", "2i", 0.2885, 0.9229, 0.7253], ["S", "2i", 0.2867, 0.9252, 0.2943], ["S", "2i", 0.3389, 0.5199, 0.7555], ["S", "2i", 0.4819, 0.2359, 0.551], ["F", "2i", 0.0616, 0.9099, 0.0934], ["F", "2i", 0.1639, 0.844, 0.9502], ["F", "2i", 0.1948, 0.069, 0.0105]], "relaxed_in": "r²SCAN+rVV10", "starting_structure": "a measured one from the Crystallography Open Database"}, "ground_state": {"method": "r²SCAN+rVV10", "program": "dft", "energy_above_hull_meV_per_atom": 147, "magnetic_order": "none"}, "notes_on_the_results": {"notes": ["The plasma frequency is 1.18 eV at 16° from the normal to the ac plane, 0.83 at 16° from a and 0.01 along c, with a root mean square of 0.83. On their own k-mesh, these sums have 0.057 states per eV and atom at the Fermi level.", "The resistivity times λ is 92.9 × 10⁻¹⁶ Ω m² at 17° from the normal to the ac plane, 154 at 17° from a and over 100000 along c, with a harmonic mean of 174. A product of over 999 isn't given as a value, since it is only rough, and the k-mesh's noise can make it far too low.", "A plasma frequency under 0.2 eV may be mostly the k-mesh's noise.", "The remaining notes are on the crystal's structure and ground state.", "Its volume ends 7% smaller than in the measured structure from which it began. The calculation leaves out thermal and zero-point expansion.", "The ground state's Fermi level lies about 1.2 eV above a gap of about 0.5 eV, with 7 electrons between them for every 71 atoms, and about 0.4 eV below a gap of about 0.9 eV, with 1 hole between them for every 71 atoms."]}, "run_times": {"this_property": ["r²SCAN+rVV10 single point with band energies, 10 runs (71 atoms, 72 k-points): from 51 s (bands at 53 k-points) to 6.8 min (bands at 1,402 k-points) on 16 vCPUs, summing to 34 min.", "BoltzTraP2, band interpolation and Boltzmann transport, 5 runs (71 atoms, 2 bands): from 2 s (53 irreducible k-points) to 36 s (2,804 irreducible k-points) on 4 vCPUs (AMD EPYC), summing to 47 s.", "Together these used 9.2 vCPU-hours."]}}